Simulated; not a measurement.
{"formula": "Sc5Te", "space_group": "P4/mmm", "property": "electric field gradients and quadrupole couplings", "method": {"name": "r²SCAN", "program": "dft", "known_error": "In our tests on 74 crystals, none a known magnet or with a U, 83 quadrupole couplings lay typically 10% from the measured ones, but small ones can be far off, and in four salts with nearly degenerate d orbitals Fe's Mössbauer splittings were mostly 1.6 to 3 times too large."}, "notes": ["The gradients are for atoms at rest. Vzz is the tensor's principal value of largest size. A coupling is the size of eQVzz/h, for the isotope's tabulated quadrupole moment Q (Stone, IAEA, INDC(NDS)-0833, 2021). A site's number counts its element's sites in the structure's order.", "Spin–orbit coupling is left out, which can move the gradients at and beside Te. In our tests it moved some heavy elements' by next to nothing, and Bi's in Bi₂Se₃ by over half."], "caution": "Some of these results are doubtful; see the notes after them.", "values": {"sites": {"Sc1": {"Vzz_1e21_V_per_m2": -1.33, "asymmetry": 0.75, "Vzz_axis": "at right angles to c", "isotope": "45Sc", "quadrupole_coupling_size_MHz": 7.05, "highest_NQR_line_MHz": 1.42}, "Sc2": {"Vzz_1e21_V_per_m2": -2.13, "asymmetry": 0.32, "Vzz_axis": "along c (towards a neighbouring Sc)", "isotope": "45Sc", "quadrupole_coupling_size_MHz": 11.3, "highest_NQR_line_MHz": 2.4}, "Sc3": {"Vzz_1e21_V_per_m2": 3.27, "asymmetry": 0.03, "Vzz_axis": "along c (along its bonds to Sc and Te)", "isotope": "45Sc", "quadrupole_coupling_size_MHz": 17.4, "highest_NQR_line_MHz": 3.72}, "Te": {"Vzz_1e21_V_per_m2": 15.2, "asymmetry": 0.05}}}, "structure": {"cell": {"a": 3.795, "c": 10.02}, "sites": [["Sc", "1a", 0, 0, 0], ["Sc", "2g", 0, 0, 0.3441], ["Sc", "2h", 0.5, 0.5, 0.1678], ["Te", "1d", 0.5, 0.5, 0.5]], "relaxed_in": "r²SCAN", "starting_structure": "a calculated one from the Alexandria database"}, "ground_state": {"method": "r²SCAN", "program": "dft", "energy_above_hull_meV_per_atom": 87, "magnetic_order": "ferrimagnetic", "kind_of_order_is_decided_in_this_method": false}, "notes_on_the_results": {"notes": ["At Te, a coarser mesh of k-points may change the gradient by up to a quarter, or by 0.04 × 10²¹ V/m² where it is small.", "The gradients are those of the magnetic state, whose order, uneven filling of the orbitals or slight distortion can give a site a gradient or an asymmetry that the structure's symmetry forbids. Where it makes a site's atoms differ, the largest is given. Vzz runs from −1.33 to −1.10 at Sc1 and from −2.13 to −1.92 at Sc2. An NQR line leaves out the hyperfine field of that order, which would split it.", "The remaining notes are on the crystal's structure and ground state.", "The magnetic order is undecided, since the lowest states are too close to rank with confidence. DFT often gives a metal weak moments that the real one lacks, so this one's may not be real.", "In its magnetic order, a distortion strains the crystal by up to 0.3% and shifts atoms by up to 0.07 Å, which is averaged out in the structure that is given."]}, "run_times": {"this_property": ["r²SCAN single point with electric field gradients, 2 runs (12 atoms, spin-polarised): 39 s (320 k-points) and 81 s (720 k-points) on 16 vCPUs (AMD EPYC)."]}}